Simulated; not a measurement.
{"formula": "FeSb2F8", "space_group": "P-1", "property": "magnetic ground state among collinear orders", "method": {"name": "r²SCAN+U+rVV10 (U = 2.5 eV on Fe)", "program": "dft", "known_error": "On oxides and halides with a U in our tests, it told rightly whether a magnet has a net moment or is an antiferromagnet in 158 of 184, missed measured ordered moments by 0.3 μB on average, and gave an order to 10 of 11 that really have none. Its competing phases and elements may have used one too. Put on one zero, their energies agreed within 0.13 meV per atom in nine of ten, but about one magnetic run in fifty ended in another state."}, "notes": ["The moments are spins alone, and a site's is that within a sphere whose radius is about 0.4 of its atom's shortest bond.", "A label such as F3 counts that element's sites, in the structure's order.", "The values with spin–orbit coupling rest on a further run, with no atom moved and the spins started along c. All the others leave it out.", "In our tests on five chlorides and bromides, the gap in r²SCAN with a U was up to 1.5 eV too narrow. We have tested no fluoride, whose gap may be several eV too narrow.", "With a U, an order of the d orbitals can distort a crystal far more than it really does."], "caution": "Some of these results are doubtful; see the notes after them.", "values": {"magnetic_order": "antiferromagnetic", "kind_of_order_is_decided_in_this_method": true, "net_moment_μB_per_formula_unit": 0.0, "site_moments_μB": {"Fe": [3.45, -3.45], "F3": [0.03, -0.03]}, "with_spin_orbit": {"sizes_of_spin_moments_μB": {"Fe": 3.44}}, "without_it_on_the_same_k_points": {"sizes_of_spin_moments_μB": {"Fe": 3.45}}, "list_of_orders": [{"order": "the ground state's order (spins opposed in none of the Fe–Fe pairs at 5.10 Å, none at 5.74 Å and all at 5.90 Å)", "energy_meV_per_magnetic_atom": -0.8}, {"order": "spins opposed in all of the Fe–Fe pairs at 5.10 Å, all at 5.74 Å and none at 5.90 Å", "energy_meV_per_magnetic_atom": -0.7}, {"order": "spins opposed in none of the Fe–Fe pairs at 5.10 Å, all at 5.74 Å and none at 5.90 Å", "energy_meV_per_magnetic_atom": -0.6}, {"order": "spins opposed in all of the Fe–Fe pairs at 5.10 Å, none at 5.74 Å and all at 5.90 Å", "energy_meV_per_magnetic_atom": -0.6}, {"order": "parallel spins", "energy_meV_per_magnetic_atom": 0}]}, "structure": {"cell": {"a": 5.102, "b": 5.735, "c": 5.905, "alpha": 73.57, "beta": 74.88, "gamma": 77.75}, "sites": [["Fe", "1a", 0, 0, 0], ["Sb", "2i", 0.314, 0.34, 0.3344], ["F", "2i", 0.0926, 0.6309, 0.5861], ["F", "2i", 0.2233, 0.6396, 0.0537], ["F", "2i", 0.2405, 0.0575, 0.6688], ["F", "2i", 0.2762, 0.1209, 0.1432]], "relaxed_in": "r²SCAN+U+rVV10 (U = 2.5 eV on Fe)", "starting_structure": "a calculated one from the Alexandria database"}, "ground_state": {"method": "r²SCAN+U+rVV10", "program": "dft", "energy_above_hull_meV_per_atom": 24}, "notes_on_the_results": {"notes": ["By their coarse meshes of k-points, the list's energies can be several meV off.", "The lowest orders that were compared lie within 1 meV per magnetic atom of each other, so in this method the crystal would order only below about 10 K, if at all, unless other pairs of spins couple more strongly.", "The crystal's relaxation began in space group C2/m with 11 atoms in the primitive cell, and didn't keep that symmetry.", "Spins are parallel out to 5.74 Å, and opposed in all of the Fe–Fe pairs at 5.90 Å and in all at 6.72 Å. The spins form alternating (001) layers, 5.5 Å apart.", "This is the lowest state found from nine collinear starts. The list's distances and energies, per Fe, are from rougher runs with fewer k-points, on the structure relaxed from parallel spins. With the full k-points, and relaxed only where that promised a gain, this state lies 0.8 meV per Fe below parallel spins. Relaxing this order promised next to no gain, so its structure is the one to which the parallel start relaxed. The list leaves out further states, from −0.3 up.", "The electrons with a U may settle in several states, and this is the lowest that a search found in this cell. The orbitals with a U have less symmetry than the starting structure, and the atoms were free to follow."]}}